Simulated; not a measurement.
{"formula": "Sc6P5S", "space_group": "C2/m", "property": "plasma frequency and Fermi velocity", "method": {"name": "r²SCAN", "program": "The DFT code and BoltzTraP2 26.3.1", "known_error": "In our tests on 28 metals, its plasma frequencies missed the measured ones by 13% in the median and were mostly too high, most of all in the magnets Fe and FeSn, at 1.7 and 2.6 times the measured."}, "notes": ["BoltzTraP2 interpolated the bands from 744 irreducible k-points. The sums over the Fermi surface are at 300 K, without spin–orbit coupling. The plasma frequency is Drude's, unscreened. All electrons are taken to have one mean free path λ, which isn't calculated. Correlations that make electrons heavier are left out."], "values": {"plasma_frequency_eV": 3.53, "rms_fermi_velocity_1e5_m_per_s": 7.27, "resistivity_times_mean_free_path_1e-16_ohm_m2": 29.0, "lowest_plasma_frequency_eV": 3.46, "highest_plasma_frequency_eV": 3.63, "resistivity_times_mean_free_path_along_best_axis_1e-16_ohm_m2": 27.4, "resistivity_times_mean_free_path_along_worst_axis_1e-16_ohm_m2": 29.9}, "structure": {"cell": {"a": 6.491, "b": 11.241, "c": 6.493, "beta": 109.43}, "sites": [["Sc", "4i", 0.247, 0, 0.7527], ["Sc", "8j", 0.2473, 0.1687, 0.2478], ["P", "2a", 0, 0, 0], ["P", "4g", 0, 0.3344, 0], ["P", "4h", 0, 0.1669, 0.5], ["S", "2d", 0, 0.5, 0.5]], "relaxed_in": "r²SCAN", "starting_structure": "a calculated one from the Alexandria database"}, "ground_state": {"method": "r²SCAN", "program": "dft", "energy_above_hull_meV_per_atom": 0, "magnetic_order": "none"}, "notes_on_the_results": {"notes": ["The plasma frequency is 3.63 eV at 10° from the normal to the bc plane, 3.50 at 10° from c and 3.46 along b, with a root mean square of 3.53. On their own k-mesh, these sums have 0.17 states per eV and atom at the Fermi level.", "The resistivity times λ is 27.4 × 10⁻¹⁶ Ω m² normal to the bc plane, 29.8 along c and 29.9 along b, with a harmonic mean of 29.0."]}, "run_times": {"this_property": ["r²SCAN single point with band energies, 5 runs (12 atoms, 6×6×6 k-mesh): from 9 s (bands at 100 k-points) to 21 s (bands at 744 k-points) on 16 vCPUs (AMD EPYC), summing to 65 s.", "BoltzTraP2, band interpolation and Boltzmann transport, 3 runs (12 atoms, 6 bands): from 6 s (100 irreducible k-points) to 6 s (744 irreducible k-points) on 4 vCPUs (AMD EPYC), summing to 18 s.", "Together these used 19 vCPU-minutes."]}}